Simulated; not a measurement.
{"formula": "Zn3(BO3)2", "space_group": "C2/c", "property": "dielectric response", "method": {"name": "r²SCAN perturbation theory, at 0 K", "program": "dft", "known_error": "In our tests against measurements, in r²SCAN, electronic permittivities of main-group and closed-shell compounds were typically 4% too high (65 crystals), and static ones under 20 were 4% off (85, mostly measured at room temperature)."}, "notes": ["The indices and the reflectance, at normal incidence, hold well below the gap and above the vibrations, and the polarisability is by Clausius and Mossotti's relation. A single permittivity is a mean over directions, and the single index and the reflectance follow from the mean electronic permittivity. The principal indices are listed lowest first, and the birefringence is their spread.", "Tensors have x along a and y in the plane of a and b, and a Born tensor is that of the atom at its site's listed position, with a row for each direction of the field. An element's sites are numbered in the structure's order.", "The listed frequencies are harmonic, at Γ and transverse, with each degenerate set given once. Stability away from Γ wasn't calculated.", "The remaining notes are on the crystal's structure and ground state.", "The gap in r²SCAN is typically 20 to 30% too narrow, by our tests."], "structure": {"cell": {"a": 23.779, "b": 5.034, "c": 8.407, "beta": 103.23}, "sites": [["Zn", "8f", 0.0499, 0.1754, 0.1771], ["Zn", "8f", 0.1271, 0.3166, 0.8795], ["Zn", "8f", 0.2091, 0.3081, 0.211], ["B", "8f", 0.0654, 0.3231, 0.538], ["B", "8f", 0.1871, 0.1851, 0.5196], ["O", "8f", 0.0364, 0.1977, 0.3994], ["O", "8f", 0.0805, 0.1812, 0.6812], ["O", "8f", 0.0811, 0.4131, 0.0404], ["O", "8f", 0.1629, 0.3244, 0.3788], ["O", "8f", 0.1843, 0.0876, 0.0199], ["O", "8f", 0.2153, 0.3154, 0.6596]], "relaxed_in": "r²SCAN", "starting_structure": "a measured one from the Crystallography Open Database"}, "values": {"static_permittivity": 7.39, "electronic_permittivity": 3.04, "ionic_permittivity": 4.35, "refractive_index": 1.74, "principal_refractive_indices": [1.677, 1.765, 1.785], "birefringence": 0.108, "reflectance_below_the_gap": 0.073, "electronic_polarisability_Å3_per_formula_unit": 11.8, "static_permittivity_tensor": [[7.64, 0, 0.51], [0, 6.98, 0], [0.51, 0, 7.55]], "electronic_permittivity_tensor": [[2.83, 0, 0.07], [0, 3.11, 0], [0.07, 0, 3.17]], "born_charges_e": [{"site": "Zn1", "mean": 2.16, "tensor": [[2.21, -0.04, -0.08], [-0.06, 2.08, -0.1], [-0.04, -0.05, 2.18]]}, {"site": "Zn2", "mean": 2.14, "tensor": [[1.99, 0.01, 0.02], [-0.06, 2.17, 0.04], [0.07, 0.08, 2.27]]}, {"site": "Zn3", "mean": 2.12, "tensor": [[2.01, 0, 0.04], [-0.05, 2.13, 0.04], [-0.03, -0.04, 2.22]]}, {"site": "B1", "mean": 2.11, "tensor": [[0.92, 0.51, 0.59], [0.49, 2.62, -0.17], [0.55, 0.02, 2.79]]}, {"site": "B2", "mean": 2.15, "tensor": [[0.96, 0.35, 0.59], [0.14, 2.91, -0.09], [0.53, -0.16, 2.59]]}, {"site": "O1", "mean": -1.81, "tensor": [[-1.62, -0.24, -0.42], [-0.21, -1.32, -0.42], [-0.41, -0.44, -2.5]]}, {"site": "O2", "mean": -1.73, "tensor": [[-1.01, -0.25, -0.24], [-0.24, -1.85, 0.38], [-0.27, 0.41, -2.33]]}, {"site": "O3", "mean": -1.76, "tensor": [[-1.48, 0.22, 0.3], [0.22, -2.34, 0.1], [0.25, 0.16, -1.45]]}, {"site": "O4", "mean": -1.81, "tensor": [[-1.48, 0.27, -0.02], [0.3, -1.77, 0.56], [-0.01, 0.46, -2.19]]}, {"site": "O5", "mean": -1.77, "tensor": [[-1.04, 0.29, -0.25], [0.27, -2.76, -0.05], [-0.23, -0.12, -1.51]]}, {"site": "O6", "mean": -1.8, "tensor": [[-1.46, -0.03, -0.52], [0.01, -1.88, -0.51], [-0.42, -0.51, -2.06]]}], "infrared_active_frequencies_cm-1": [73, 79, 90, 92, 92, 110, 125, 131, 134, 140, 147, 150, 151, 178, 181, 184, 188, 191, 205, 206, 221, 230, 259, 266, 280, 287, 297, 361, 373, 379, 397, 418, 419, 440, 446, 448, 484, 485, 498, 596, 604, 619, 622, 674, 678, 700, 703, 709, 716, 749, 758, 946, 952, 964, 971, 1239, 1247, 1248, 1257, 1282, 1307, 1313, 1385], "permittivity_that_each_adds": [0.0, 0.08, 0.05, 0.07, 0.0, 0.04, 0.23, 0.0, 0.06, 0.23, 0.03, 0.07, 0.39, 0.09, 0.39, 0.03, 0.05, 0.02, 0.02, 0.34, 0.06, 0.06, 0.0, 0.25, 0.04, 0.2, 0.16, 0.0, 0.29, 0.1, 0.07, 0.14, 0.04, 0.08, 0.02, 0.0, 0.0, 0.01, 0.0, 0.0, 0.0, 0.0, 0.0, 0.01, 0.0, 0.1, 0.0, 0.03, 0.02, 0.0, 0.0, 0.0, 0.0, 0.0, 0.0, 0.08, 0.19, 0.11, 0.02, 0.01, 0.04, 0.01, 0.0], "other_optical_frequencies_cm-1": [56, 62, 72, 82, 86, 92, 98, 105, 107, 117, 120, 126, 132, 142, 154, 156, 162, 172, 181, 187, 201, 208, 224, 228, 230, 253, 287, 299, 301, 310, 349, 368, 396, 398, 403, 415, 435, 441, 452, 470, 471, 478, 604, 608, 629, 631, 663, 681, 711, 715, 729, 740, 760, 761, 951, 953, 965, 975, 1240, 1244, 1248, 1251, 1260, 1285, 1306, 1314], "highest_polar_longitudinal_frequency_cm-1": 1406}, "measured": ["Measured on Zn3(BO3)2 (phase not stated): refractive index 1.72 (at 589 nm, greatest principal value).", "Measured on Zn3(BO3)2 (phase not stated): refractive index 1.669 (at 589 nm, least principal value)."], "ground_state": {"method": "r²SCAN", "program": "dft", "energy_above_hull_meV_per_atom": 28, "magnetic_order": "none"}, "notes_on_the_results": {"notes": ["Of the 4.35 that the ions add to the mean permittivity, 0.39 comes from the vibration at 151 cm⁻¹ (kinetic energy 64% O and 31% Zn) and 0.39 from that at 181 cm⁻¹ (63% Zn and 35% O). The lowest vibration that adds 0.1 or more is at 125 cm⁻¹ (53% Zn and 41% O), and adds 0.23. The polar vibrations' mean frequency, weighted by what each adds and taken over inverse squares, is 195 cm⁻¹. That leaves out those under 90 cm⁻¹, which together add only 0.08.", "The lowest optical vibration's kinetic energy is 57% Zn and 36% O, and the highest one's 70% B and 30% O.", "The structure's symmetry forbids piezoelectricity."]}, "run_times": {"this_property": ["r²SCAN DFPT Γ-point phonons, permittivity and Born charges with their ground state (44 atoms, 25 k-points, further k-points of its own for the field's response): 1.9 min on 16 vCPUs (AMD EPYC)."]}}